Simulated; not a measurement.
{"material": "amorphous Ge₂₀As₈Te₇₂", "family": "selector and phase-change alloys", "design": {"base": "Te", "second": "Ge", "second_percent": 20, "third": "As", "third_percent": 8, "fourth": null, "fourth_percent": 0}, "nominal_atomic_percent": {"As": 8.0, "Ge": 20.0, "Te": 72.0}, "method": "One cell of this glass, which learned potentials quenched from the melt and DFT then relaxed. One cell's values scatter about the glass's. The melts were cooled under a load, which was chosen to bring six trial glasses near their measured densities. So fast a quench leaves more disorder than a real glass has, and the composition may really crystallise or unmix. VASP then calculated the cells in r²SCAN+rVV10 at one k-point, without spin. A cell counts as relaxed if no force is over 0.15 eV/Å. A learned potential proposes how the ions follow a strain or a field, and directions in which it slides are pinned. That can leave one cell's modulus a fifth too high. The moduli are Voigt's averages, an upper bound. Neighbours are counted within 0.4 Å of the sum of their covalent radii but not across four-membered rings, and their means are over the atoms. The mean bond length averages each kind of bond's median. The formation energy is from the elements' crystals and molecules, whose runs had their own cutoff and k-meshes, with no correction. The electrons' responses are plain r²SCAN's. The spectrum is of independent electrons on a finer mesh, with the empty bands raised by HSE06's shift. Tauc's line is fitted where α is 100,000 to 400,000 per cm. The index is at 1550 nm, from that spectrum alone. The index leaves out the defects' absorption, below the Tauc gap or under 0.25 eV in r²SCAN. A nearly gapless cell's index can be a fifth from the others'.", "check_against_measurements": {"summary": "Against measurements on chalcogenide films and glasses, this method's mean error, and its root-mean-square error in a change, were: density 3% low and 4% (32 cases, and 1 with no value); Young's modulus 14% low and 20% (32 cases); index 7% high and 11% (18 cases); dielectric constant κ 4% high and 24% (8 cases, and 2 with no value); Tauc gap 22% low and 29% (27 cases). Over amorphous materials of all sorts, they were 1% high and 2% for 50 bond lengths, and 1% high and 13% for 53 coordination numbers. Between like materials the Tauc gap did no better than predicting no change. There were too few cases to judge dielectric constant κ. No formation energy or thermal conductivity was compared.", "properties": {"density": {"bar": "met", "least_change_taken_as_resolved": "10%"}, "Young's modulus": {"bar": "missed, with an error in a change of 20%, against a bar of 13% and 44% for predicting no change", "least_change_taken_as_resolved": "22%"}, "refractive index": {"bar": "missed, with an error in a change of 11%, against a bar of 3.5% and 22% for predicting no change", "least_change_taken_as_resolved": "13%"}, "mean bond length": {"bar": "missed, with an error in a change of 2.7% among films, against a bar of 2% and 22% for predicting no change", "least_change_taken_as_resolved": "4%"}, "mean coordination number": {"bar": "missed, with an error in a change of 13% (15% among films), against a bar of 10% and 69% for predicting no change", "least_change_taken_as_resolved": "17%"}}, "failed": {"Tauc gap, between like materials": "an error in a change of 29%, against a bar of 9% and 24% for predicting no change"}}, "atoms_in_the_cell": {"As": 8, "Ge": 20, "Te": 72}, "density_g_per_cm3": 5.44, "youngs_modulus_gpa": 20.056, "mean_coordination": 2.52, "mean_bond_length_angstrom": 2.69, "formation_energy_ev_per_atom": 0.071, "bulk_modulus_gpa": 16.039, "shear_modulus_gpa": 7.764, "failures": [], "structure_from_the_learned_potential": {"cubic_cell_side_angstrom": 14.874, "positions_angstrom": {"As": [[8.279, 1.016, 6.063], [0.747, 2.302, 8.537], [11.558, 4.99, 2.827], [2.776, 10.862, 2.271], [9.939, 14.313, 5.145], [14.324, 13.378, 0.046], [0.445, 9.69, 11.208], [11.448, 13.942, 10.549]], "Ge": [[8.826, 3.731, 8.749], [3.157, 3.546, 2.345], [4.989, 6.953, 7.156], [14.498, 11.164, 3.648], [3.959, 5.403, 13.974], [5.478, 2.908, 9.412], [14.747, 8.092, 6.347], [9.096, 5.487, 3.059], [6.602, 8.188, 3.348], [11.702, 6.472, 7.48], [9.878, 13.305, 12.322], [7.692, 13.79, 9.206], [2.78, 9.571, 4.355], [0.361, 13.388, 10.005], [8.956, 2.007, 1.976], [11.129, 10.262, 10.21], [12.478, 2.735, 6.391], [6.068, 11.469, 1.894], [6.798, 5.931, 10.769], [11.656, 9.838, 6.191]], "Te": [[4.403, 14.565, 6.811], [11.513, 2.555, 1.867], [10.452, 4.335, 6.268], [13.482, 1.808, 12.188], [12.391, 0.437, 5.16], [12.995, 2.246, 8.919], [14.642, 2.15, 3.075], [9.558, 4.101, 13.946], [7.434, 2.183, 14.764], [1.745, 13.102, 13.622], [8.866, 14.351, 2.745], [6.461, 13.039, 14.729], [2.121, 7.644, 10.781], [8.139, 6.596, 0.875], [5.096, 9.256, 5.531], [3.713, 2.962, 4.829], [4.955, 0.283, 9.429], [4.358, 12.635, 3.47], [0.745, 4.402, 1.819], [7.634, 14.42, 11.823], [13.14, 8.316, 12.571], [14.515, 4.003, 5.401], [6.604, 8.689, 9.43], [2.153, 11.56, 9.445], [4.888, 5.258, 1.515], [2.719, 8.269, 8.088], [8.535, 7.094, 5.016], [1.862, 10.349, 13.38], [13.148, 9.829, 8.337], [11.044, 4.932, 10.194], [12.292, 7.64, 4.991], [1.214, 11.16, 5.731], [14.73, 1.185, 14.626], [12.193, 6.297, 0.571], [7.702, 3.423, 3.732], [12.081, 11.682, 4.453], [14.025, 13.487, 7.706], [14.871, 4.617, 13.393], [10.259, 12.406, 8.713], [9.379, 6.695, 11.572], [12.936, 10.532, 0.114], [0.349, 13.428, 2.558], [10.37, 8.319, 0.976], [8.12, 10.414, 3.023], [9.464, 1.131, 8.445], [5.635, 7.044, 12.897], [1.44, 7.337, 4.027], [5.748, 0.586, 1.831], [9.577, 10.708, 12.695], [3.619, 3.088, 12.798], [4.625, 9.447, 1.026], [6.527, 3.864, 7.277], [14.682, 8.971, 2.212], [6.024, 11.448, 9.024], [13.771, 5.975, 11.156], [1.359, 0.866, 10.697], [6.945, 13.598, 6.084], [4.373, 11.34, 11.258], [9.097, 10.144, 6.567], [6.862, 10.611, 13.304], [3.273, 1.367, 0.87], [14.302, 5.772, 7.751], [1.684, 6.767, 14.149], [3.404, 4.292, 10.219], [9.387, 8.381, 8.983], [0.981, 0.408, 6.702], [13.366, 12.503, 11.635], [10.658, 2.004, 12.449], [10.943, 14.445, 14.416], [10.992, 12.196, 1.201], [2.959, 5.258, 6.249], [7.296, 3.307, 11.24]]}}, "structure_relaxed_by_dft": {"cubic_cell_side_angstrom": 15.082, "positions_angstrom": {"As": [[8.25, 1.496, 6.408], [0.626, 2.288, 7.961], [11.414, 4.981, 3.037], [2.704, 11.034, 2.219], [9.812, 14.824, 5.521], [14.724, 13.606, 14.952], [0.401, 9.746, 11.275], [11.72, 13.984, 10.745]], "Ge": [[9.085, 3.931, 9.148], [3.217, 3.56, 2.51], [4.987, 7.11, 7.232], [14.582, 11.32, 3.553], [4.041, 5.436, 14.249], [5.798, 3.091, 10.062], [14.992, 8.217, 6.504], [8.907, 5.471, 3.154], [6.411, 8.216, 3.357], [11.832, 6.776, 7.586], [10.223, 13.191, 12.539], [7.953, 14.068, 9.398], [2.732, 9.7, 4.302], [0.477, 13.605, 9.659], [8.854, 1.784, 2.113], [11.285, 10.338, 10.301], [12.438, 2.954, 6.435], [6.044, 11.506, 1.747], [7.208, 6.205, 11.171], [11.881, 10.056, 6.226]], "Te": [[4.142, 0.308, 7.819], [11.305, 2.702, 1.531], [10.447, 4.617, 6.583], [13.84, 1.729, 12.295], [11.876, 1.133, 4.612], [13.21, 2.119, 8.79], [14.875, 2.236, 3.199], [10.939, 4.057, 14.156], [7.361, 1.855, 0.026], [2.011, 13.258, 13.774], [9.044, 14.409, 3.029], [6.604, 13.093, 14.834], [2.124, 7.664, 10.966], [8.087, 6.606, 0.92], [5.019, 9.398, 5.557], [3.743, 3.049, 5.016], [5.442, 0.471, 10.247], [4.41, 12.735, 3.413], [0.798, 4.393, 1.859], [8.102, 14.552, 12.046], [13.589, 8.462, 12.832], [14.56, 4.119, 5.453], [6.803, 8.939, 9.794], [2.149, 11.597, 9.212], [4.887, 5.331, 1.631], [2.631, 8.242, 8.214], [8.031, 6.886, 5.145], [2.085, 10.525, 13.28], [13.37, 9.989, 8.408], [11.459, 5.078, 10.675], [12.496, 7.793, 5.084], [1.119, 11.309, 5.628], [14.983, 1.196, 14.736], [12.129, 6.472, 1.011], [7.67, 3.279, 3.823], [12.168, 11.89, 4.432], [14.128, 13.639, 7.466], [15.061, 4.705, 13.719], [10.508, 12.552, 8.878], [9.801, 7.036, 11.852], [13.808, 10.697, 14.767], [0.242, 13.628, 2.471], [10.077, 8.438, 1.43], [8.054, 10.422, 2.972], [9.634, 1.283, 8.742], [5.653, 7.171, 13.173], [1.397, 7.457, 4.066], [5.722, 0.365, 1.87], [9.619, 10.623, 12.719], [3.618, 3.081, 13.16], [4.474, 9.603, 0.836], [6.681, 4.095, 7.857], [14.984, 9.061, 2.134], [6.37, 11.643, 8.964], [14.211, 5.871, 11.252], [1.63, 0.872, 10.019], [6.429, 14.644, 6.313], [4.361, 11.584, 10.945], [9.315, 10.233, 6.639], [6.863, 10.772, 13.293], [3.257, 1.323, 1.08], [14.358, 5.894, 7.899], [1.733, 6.799, 14.295], [3.515, 4.22, 10.615], [9.531, 8.518, 9.02], [0.726, 0.308, 6.204], [13.91, 12.737, 11.531], [11.065, 1.652, 12.704], [11.245, 14.121, 14.774], [11.535, 11.654, 0.932], [3.006, 5.38, 6.434], [7.594, 3.622, 11.868]]}}, "run_times": ["melt and quench on a learned NEP in LAMMPS, and an anneal on PET-MAD-S 1.6, 6 runs (100 atoms): 1,148 to 1,302 s each on 4 vCPUs (AMD EPYC).", "r²SCAN+rVV10 relaxation in VASP, 6 runs (100 atoms): 1,125 to 2,922 s each on 16 vCPUs (AMD EPYC).", "r²SCAN response to a field in VASP, 2 runs (100 atoms): 3,012 to 3,519 s each on 16 vCPUs (AMD EPYC).", "r²SCAN+rVV10 force constants in VASP, 2 runs (100 atoms): 715 to 961 s each on 16 vCPUs (AMD EPYC, Intel Xeon).", "r²SCAN+rVV10 elastic constants in VASP, 6 runs (100 atoms): 758 to 1,836 s each on 16 vCPUs (AMD EPYC, Intel Xeon).", "HSE06 levels in VASP, 4 runs (100 atoms): 211 to 275 s each on 16 vCPUs (AMD EPYC, Intel Xeon).", "r²SCAN optical spectrum in VASP, 4 runs (100 atoms): 496 to 725 s each on 16 vCPUs (AMD EPYC, Intel Xeon).", "r²SCAN response to a field in VASP, with no result, 2 runs: 91 to 10,050 s each on 16 vCPUs (AMD EPYC, Intel Xeon)."]}